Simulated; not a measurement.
{"formula": "Zr3Rh5", "space_group": "Cmcm", "property": "orbital make-up of the electronic states", "method": {"name": "r²SCAN, with Löwdin's projections of the states", "program": "our DFT code", "known_error": "In our tests on 61 crystals, our DFT code and VASP agreed within 0.05 eV on a centre and 1 point on a share nine times in ten, but another choice of orbitals often changes a share by 10 to 60% of itself, and typically moves a centre by 0.1 eV, or by 0.3 for an early metal's d and 0.7 for a metal's p."}, "notes": ["Our DFT code projects the states on free atoms' orbitals, made orthogonal by Löwdin's method, and our own script averages over energy, so counts and shares are approximate.", "A shell's centre is the mean energy of the middle 80% of its filled states, over all its element's atoms, and its marks are the means around their 10% and 90% points. Its count includes its share of the bonds, so a formally empty shell has one too.", "Energies are from the Fermi level, and states are counted down to −12 eV, or −17 for Zr 4d. A shell may have gaps between its marks, so its centre is a mean and needn't be a level. Weight in a distant band can pull a mark far out, and the centre too.", "Densities of states are of both spins, and are converged to about 5%, except beside narrow peaks and in dips. Those at the Fermi level are averaged over about 0.1 eV, so beside a steep edge they take in its tail.", "The rest of the states lies in shells that aren't named, such as most elements' outer s, or in no orbital, as between the atoms. Most metals' empty p shells aren't projected on, so their neighbours' counts and shares take in part of that weight."], "values": {"filled_shells": {"Zr 4d": {"electrons_per_atom": 2.8, "centre_eV": -2.97, "lower_mark_eV": -4.7, "upper_mark_eV": -0.8}, "Rh 4d": {"electrons_per_atom": 8.3, "centre_eV": -2.72, "lower_mark_eV": -4.4, "upper_mark_eV": -1.0}}, "states_at_the_fermi_level_per_eV_per_atom": 0.36, "mean_states_per_eV_per_atom_in_ranges_from_the_fermi_level": {"−1.5 to 0 eV": 0.92, "−0.3 to 0 eV": 0.57, "0 to 0.3 eV": 0.35, "0 to 1.5 eV": 0.61}, "shares_at_the_fermi_level_percent": {"Rh 4d": 56, "Zr 4d": 26, "the rest": 18}, "states_at_the_fermi_level_per_eV_per_atom_of_its_element": {"Zr 4d": 0.25, "Rh 4d": 0.33}}, "structure": {"cell": {"a": 8.719, "b": 7.006, "c": 8.618}, "sites": [["Zr", "4c", 0, 0.0647, 0.25], ["Zr", "8e", 0.2928, 0, 0], ["Rh", "4c", 0, 0.4882, 0.25], ["Rh", "8f", 0, 0.2113, 0.5263], ["Rh", "8g", 0.2354, 0.7587, 0.25]], "relaxed_in": "r²SCAN", "starting_structure": "a calculated one from the Materials Project"}, "ground_state": {"method": "r²SCAN", "program": "our DFT code", "energy_above_hull_meV_per_atom": 0, "magnetic_order": "none"}, "notes_on_the_results": {"notes": ["Within 1.5 eV of the Fermi level the density of states, per eV and atom and averaged over about 0.1 eV, is highest (1.48) at the lower end of that range. Within 1.5 eV of the Fermi level it is lowest (0.34) at +0.10 eV."]}, "run_times": {"this_property": ["Our DFT code, r²SCAN single point with density of states (16 atoms, 196 k-points, 1,152-point k-mesh for the density of states): 40 s on 16 vCPUs (AMD EPYC)."]}}